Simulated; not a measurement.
{"material": "amorphous Si₅₅Al₃₆Zr₉ oxide", "nominal_atomic_percent": {"Al": 12.77, "O": 64.54, "Si": 19.5, "Zr": 3.19}, "how_its_cells_were_made": "The learned potential PET-MAD-S 1.6 cooled 6 melts of about 100 atoms (starting temperature 3700 to 4200 K) at 81 to 93 K/ps, with its pressure corrected to DFT's, to 45% of their starting temperature, and then to 300 K in a few ps. VASP, in r²SCAN+rVV10 without spin, then relaxed each glass's atoms and volume at 0 K. Springs kept the hot anions from pairing. So fast a quench leaves more disorder than a real glass has, and the composition may really crystallise or unmix.", "cells": 6, "density": {"method": "The volume that VASP's r²SCAN+rVV10 gave after the learned potential's quench.", "known_error": "It was 4% from the measured density (root mean square) in 45 oxide glasses and dense films.", "g_per_cm3": 2.68}, "thermal_conductivity": {"method": "Calculated by the harmonic theory of Allen and Feldman, in r²SCAN+rVV10 without spin, by our plane-wave PAW DFT code. That relaxed each cell's atoms again at its volume, to 0.003 eV/Å, and found its force constants by perturbation theory, at 500 eV and Γ. They were interpolated to 4×4×4 wavevectors, with the long-ranged forces of the Born charges. A mode's diffusivity sums its couplings to the others by the heat flux, and we gave that sum's delta function a Gaussian's standard deviation of 1.4 to 1.5 meV, which is four spacings of the lower half of the modes. The modes have Bose–Einstein statistics, and the structure is frozen at every temperature. Anharmonicity, the long free paths of sound waves, any electrons' heat and a film's interfaces are left out.", "known_error": "It usually reads low, and it failed its check on films. For about 55 bulk oxide glasses at room temperature, it gave a median 0.8 of the measured value, and 0.65 to 1.1 for eight in ten. About a quarter of those were measured as diffusivities, which we multiplied by our own heat capacities. For 19 oxide and nitride films the median was 0.8 too, but that range was 0.5 to 1.6, and it predicted the changes between one laboratory's films no better than assuming none. In–Zn and In–Ga–Zn oxides read 0.45 to 0.75, and no oxide of Hf or Zr could be checked. Other temperatures are nearly unchecked, and the cold values can be much lower still, as Si₃N₄'s was at 100 K.", "numerical_tests": "In tests on three to fourteen oxide cells each, other k-points, a higher cutoff or HSE06 moved the value at 300 K by under 2%. Twice the atoms moved Al₂O₃'s by 2%, and SiO₂'s by −1 ± 8%. VASP's force constants, with our own sum, agreed within 3% in two cells.", "cautions": ["Some of these results are doubtful; see the notes after them."], "at_300_k_w_per_m_k": 0.872, "its_standard_error_over_the_cells": 0.03, "by_cell_at_300_k_w_per_m_k": {"1": 0.947, "2": 0.799, "3": 0.941, "4": 0.877, "5": 0.819, "6": 0.848}, "thermal_diffusivity_at_300_k_mm2_per_s": 0.464, "by_temperature_w_per_m_k": {"100 K": 0.427, "150 K": 0.597, "200 K": 0.717, "250 K": 0.806, "300 K": 0.872, "400 K": 0.963, "500 K": 1.02, "600 K": 1.06}, "notes_on_the_results": {"cautions": ["In cell 1, some interpolated modes away from Γ are imaginary, and are left out."]}}, "minimum_thermal_conductivity": {"method": "Cahill and Pohl's formula, for comparison, with the speeds of sound from Voigt's averages of VASP's r²SCAN+rVV10 elastic constants. For those a learned potential proposed how the ions follow a strain.", "known_error": "For about 75 oxides and nitrides, the value at 300 K was a median 1.0 times the measured one, and 0.7 to 1.6 for eight in ten. Such cells' Young's moduli average about a fifth under the measured ones, so the speeds are probably a tenth low.", "longitudinal_and_transverse_speeds_km_per_s": [6.07, 3.44], "at_300_k_w_per_m_k": 1.1, "at_high_temperature_w_per_m_k": 1.3}, "thermodynamics": {"method": "Our harmonic sums over the same r²SCAN+rVV10 modes of our DFT code, at constant volume.", "known_error": "They weren't checked against measurements. They leave out anharmonicity, expansion, the glass transition and the configurational entropy.", "heat_capacity_j_per_g_k": {"100 K": 0.246, "150 K": 0.393, "200 K": 0.516, "250 K": 0.618, "300 K": 0.702, "400 K": 0.826, "500 K": 0.907, "600 K": 0.962}, "vibrational_entropy_at_300_k_j_per_k_and_mole_of_atoms": 14.6, "zero_point_energy_mev_per_atom": 96.6}, "vibrations": {"method": "Our sums over the same harmonic r²SCAN+rVV10 modes and Allen–Feldman diffusivities of our DFT code, with the cells pooled. A participation ratio is 1 where all atoms share a mode's energy equally.", "known_error": "They weren't checked against measurements. In four cells of various glasses, VASP's wavenumbers agreed within about 5 cm⁻¹ (root mean square). So small a cell describes the lowest band poorly, and overstates a localised mode's participation ratio.", "columns": ["per cent of the modes", "their mean diffusivity in mm²/s", "per cent of the conductivity at 300 K", "their mean participation ratio at Γ", "per cent of the infrared intensity at Γ, by the Born charges of every cell"], "by_wavenumber_per_cm": {"0 to 100": [5.3, 0.926, 17.0, 0.41, 0.3], "100 to 200": [12.5, 0.668, 27.8, 0.46, 1.2], "200 to 300": [13.6, 0.506, 21.1, 0.46, 3.2], "300 to 400": [13.3, 0.377, 13.8, 0.46, 6.5], "400 to 500": [10.9, 0.312, 8.1, 0.42, 8.7], "500 to 600": [8.1, 0.268, 4.3, 0.34, 6.7], "600 to 700": [6.8, 0.275, 3.0, 0.31, 7.5], "700 to 800": [7.1, 0.239, 2.2, 0.28, 10.0], "800 to 900": [5.4, 0.153, 0.9, 0.16, 11.1], "900 to 1000": [4.8, 0.125, 0.4, 0.11, 12.9], "1000 to 1100": [6.4, 0.212, 0.8, 0.15, 20.8], "1100 to 1200": [5.0, 0.267, 0.6, 0.14, 9.8], "1200 to 1300": [0.9, 0.183, 0.1, 0.05, 1.5]}}, "dielectric_response": {"method": "Perturbation theory in r²SCAN+rVV10 by our DFT code, on a shifted 2×2×2 mesh, with the ions' part from the harmonic modes at Γ. One soft mode can dominate that part in a cell, so these are medians over every cell.", "known_error": "These weren't themselves checked against measurements. In 356 oxide cells both constants were a median 2% above those of a method in VASP, whose static constant erred by about 25% against measured oxides. That one was 1.6 to 1.8 times too high for five of nine films with much La or Zr, and only 0.4 to 0.6 of the four highest measured constants, those of Nb₂O₅, SrTa₂O₆, LaLuO₃ and a bismuth borate.", "electronic_dielectric_constant": 2.49, "static_dielectric_constant": 5.74, "mean_born_charges_e": {"Al": 2.68, "O": -1.72, "Si": 3.21, "Zr": 4.42}}, "run_times": ["r²SCAN+rVV10 relaxation, perturbation theory with a field and Allen–Feldman sums in our DFT code, 6 runs (96 to 104 atoms): 358 to 537 s each on 16 vCPUs (AMD EPYC)."]}